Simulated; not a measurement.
{"formula": "FeP4", "space_group": "C222_1", "property": "effective masses", "method": {"name": "r²SCAN without spin–orbit coupling or phonons, as the bare bands' conductivity masses, averaged over each edge's carriers at 300 K", "program": "The DFT code and BoltzTraP2 26.3.1", "known_error": "We have no test on the edges of a gap that may lie between d levels, whose masses depend strongly on the functional."}, "notes": ["A carrier's mass is the harmonic mean over directions.", "The distance to the next band is the least at one k-point, among the states within 0.1 eV of the edge.", "Coordinates of k are in the reciprocal axes of the conventional cell.", "The remaining notes are on the crystal's structure and ground state.", "A real form can lie above another if it is made at high pressure or temperature. DFT can also misrank two forms, as r²SCAN puts rutile above anatase, and hcp Co above bcc.", "r²SCAN puts the magnetic metals Cr, Fe and Co too low in energy beside many of their compounds, so one that has been made can seem unstable, most of all where that element is among its competing phases.", "The gap in r²SCAN is typically 20 to 30% too narrow, by our tests."], "caution": "Some of these results are doubtful; see the notes after them.", "structure": {"cell": {"a": 4.989, "b": 10.205, "c": 5.53}, "sites": [["Fe", "4b", 0, 0.1736, 0.25], ["P", "8c", 0.1802, 0.1823, 0.6339], ["P", "8c", 0.2116, 0.4812, 0.6976]], "relaxed_in": "r²SCAN", "starting_structure": "a measured one from the Crystallography Open Database"}, "values": {"electron_mass_mₑ": 0.7, "electron_masses_by_direction_mₑ": {"along c": 0.45, "along a": 0.77, "along b": 1.3}, "electron_density_of_states_mass_mₑ": 1.3, "effective_density_of_conduction_states_at_300_K_per_cm3": 3.5e+19, "conduction_bottom_at": "near k = (0, 1, 0.4)", "distance_to_the_next_conduction_band_eV": 0.0, "hole_mass_mₑ": 0.96, "hole_masses_by_direction_mₑ": {"along a": 0.73, "along c": 1.1, "along b": 1.2}, "hole_density_of_states_mass_mₑ": 1.8, "effective_density_of_valence_states_at_300_K_per_cm3": 6.1e+19, "valence_top_at": "near k = (0.41, 0, 0)", "distance_to_the_next_valence_band_eV": 0.36}, "ground_state": {"method": "r²SCAN", "program": "dft", "energy_above_hull_meV_per_atom": 27, "magnetic_order": "none"}, "notes_on_the_results": {"notes": ["HSE06 puts the valence top at zone-boundary point k = (0, 1, 0), so the holes' masses may differ from these.", "The remaining notes are on the crystal's structure and ground state.", "The crystal lies 27 meV per atom above another structure of this formula, a measured one (COD 1539808) in space group C2/c."]}, "run_times": {"this_property": ["r²SCAN single point with band energies, 3 runs (10 atoms, 72 k-points): from 6 s (bands at 2 k-points) to 16 s (bands at 132 k-points) on 4 vCPUs (AMD EPYC), summing to 35 s.", "r²SCAN single point with band energies, 4 runs (10 atoms, 72 k-points): from 9 s to 12 s (both of those: bands at 320 k-points) on 16 vCPUs (AMD EPYC), summing to 43 s.", "BoltzTraP2, band interpolation and Boltzmann transport (10 atoms, 4 bands, 712 irreducible k-points): 37 s on 4 vCPUs (AMD EPYC).", "Together these used 16 vCPU-minutes."]}}